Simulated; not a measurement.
{"formula": "ScMgCo", "space_group": "I4mm", "property": "Bader charges", "method": {"name": "r²SCAN, with Bader's analysis of the density", "program": "our DFT code", "known_error": "In our tests on over 100 crystals, our DFT code's and VASP's mean charges of an element differed by 0.01 e in the median, and by about 0.3 e at most, in perchlorates, where our DFT code's match a calculation with all the electrons."}, "notes": ["A Bader charge is not an oxidation state: in a salt it's usually smaller, and in an alloy it also counts how the atoms share the space.", "Our own script averages the atoms' charges, and gives any maximum of the density on a bond between two like atoms of a non-metal or metalloid to those atoms.", "Electrons between the atoms, as in an electride, count as an atom's unless the density has a maximum there.", "The remaining notes are on the crystal's structure and ground state.", "r²SCAN puts the magnetic metals Cr, Fe and Co too low in energy beside many of their compounds, so one that has been made can seem unstable, most of all where that element is among its competing phases.", "r²SCAN can give a metal moments that are too large, or that the real one lacks, and can choose the wrong order."], "values": {"mean_charges_e": {"Sc": 1.27, "Mg": 1.14, "Co": -2.41}, "mean_basin_volumes_Å3": {"Sc": 13.3, "Mg": 10.2, "Co": 30.5}}, "structure": {"cell": {"a": 3.154, "c": 10.857}, "sites": [["Sc", "2a", 0, 0, 0], ["Mg", "2a", 0, 0, 0.2746], ["Co", "2a", 0, 0, 0.6301]], "relaxed_in": "r²SCAN", "starting_structure": "a calculated one from the Alexandria database"}, "ground_state": {"method": "r²SCAN", "program": "our DFT code", "energy_above_hull_meV_per_atom": 115, "magnetic_order": "ferromagnetic"}, "run_times": {"this_property": ["Our DFT code, r²SCAN single point with Bader charges (3 atoms, 4,096 k-points, spin-polarised): 2.9 min on 4 vCPUs (Intel Xeon)."]}}